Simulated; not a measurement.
{"formula": "BaMn2As2", "space_group": "I4/mmm", "property": "lattice thermal conductivity", "of": {"temperature_K": 600}, "method": {"name": "the phonons' Boltzmann equation with three-phonon, four-phonon and isotope scattering but none by spins, and wave-like tunnelling between branches, on forces from r²SCAN", "program": "The DFT code, phono3py 4.13 and FourPhonon 1.3, with our own scripts for the force constants", "known_error": "In our test of r²SCAN near 300 K on 44 crystals that are bonded in three dimensions, it lay typically 13% above single crystals' measured values and 50% above polycrystals', and one in ten was off by a factor of 2. None of those was a metal or a magnet, or held hydrogen."}, "notes": ["The crystal is taken as perfectly ordered, and any mixing of its elements on one kind of site, as in a solid solution, would usually lower the conductivity, and greatly if their masses differ widely.", "The conductivity is a mean over directions, for the perfect lattice as it is at 0 K, whether or not that survives to this temperature.", "The force constants were fitted to the forces in 102 randomly displaced supercells, with Born charges found by perturbation theory with PBEsol+U, on the crystal as relaxed in that, with a U of 3.9 eV on Mn.", "The forces are those of the antiferromagnetic state that was calculated, at 0 K. Heat that the spins carry is left out, and so is their scattering of phonons. That scattering would lower the lattice's part, above all where the spins are disordered. In our test at 300 K, MnF₂, MnO and MnTe, and NiO and Fe₂O₃ with a U, came out at 0.7 to 1.4 times their measured conductivities, but Cr₂O₃ at 3.4 times.", "The strongest bonds set the cubic forces' share, which says little of a loosely held atom.", "The carriers' medians are weighted by the heat that each mode carries, and that of the free path needn't be the product of the other two. These medians follow whichever modes still carry the heat, so more scattering can raise them.", "Branches are counted from the lowest at each wavevector.", "The phonons' mesh has 2,890 wavevectors, and a listed mode's share of the heat is that of all its equivalent wavevectors together. The modes nearest Γ also stand for the longer waves that the mesh misses, so their shares, and those of the lowest frequencies, depend on the mesh. The four-phonon rates are sampled at random, so the lifetime and share of a mode that is scattered mostly that way can be far off.", "Tunnelling between branches is in the conductivity, and is left out of the shares of the heat and of the medians.", "The grains' walls are taken to scatter every phonon. The values by axis within one grain have the bulk crystal's tunnelling.", "The heat capacity and the diffusivity too are the vibrations' alone.", "Wavevectors q are in the reciprocal axes of the conventional cell.", "The remaining notes are on the crystal's structure and ground state.", "r²SCAN can choose the wrong magnetic order, or give one to a crystal that really has none."], "caution": "The crystal's structure or ground state is in some doubt; see the notes after the results.", "values": {"conductivity_W_per_m_K": 1.8, "conductivity_by_axis_W_per_m_K": {"a": 2.2, "b": 2.2, "c": 1.2}, "isotopically_pure_conductivity_W_per_m_K": 1.8, "conductivity_in_100_nm_grains_W_per_m_K": 1.5, "conductivity_by_axis_within_one_100_nm_grain_W_per_m_K": {"a": 1.8, "b": 1.8, "c": 0.9}, "frequency_below_which_heat_is_carried_in_100_nm_grains_cm-1": {"50%": 62, "90%": 176}, "percent_of_heat_by_the_lowest_three_branches_in_100_nm_grains": 60, "lattice_thermal_diffusivity_mm2_per_s": 1.0, "isochoric_heat_capacity_MJ_per_m3_K": 1.75, "heat_carriers": {"median_free_path_nm": 8.3, "median_speed_km_per_s": 1.8, "median_lifetime_ps": 4.3, "percent_of_heat_capacity_that_carries_half_the_heat": 2.4}, "frequency_below_which_heat_is_carried_cm-1": {"50%": 55, "90%": 155}, "percent_of_heat_by_frequency_cm-1": {"0 to 20": 12, "20 to 40": 21, "40 to 60": 23, "60 to 80": 18, "80 to 100": 8, "100 to 120": 5, "120 to 140": 3, "140 to 160": 2, "160 to 180": 2, "180 to 200": 3, "over 200": 4}, "percent_of_heat_by_branch": {"1": 11, "2": 29, "3": 27, "4": 6, "5": 5, "6": 5, "7 to 15": 17}, "modes_that_carry_the_most_heat": [{"branch": 3, "at": "q = (1/17, 0, 0)", "equivalent_wavevectors": 4, "frequency_cm-1": 21, "speed_km_per_s": 4.3, "lifetime_ps": 57, "percent_of_heat": 5.6}, {"branch": 2, "at": "q = (1/17, 0, 1/5)", "equivalent_wavevectors": 8, "frequency_cm-1": 16, "speed_km_per_s": 2.3, "lifetime_ps": 74, "percent_of_heat": 3.5}, {"branch": 2, "at": "q = (1/17, 1/17, 0)", "equivalent_wavevectors": 4, "frequency_cm-1": 19, "speed_km_per_s": 2.8, "lifetime_ps": 63, "percent_of_heat": 2.2}, {"branch": 3, "at": "q = (0, 0, 1/5)", "equivalent_wavevectors": 2, "frequency_cm-1": 18, "speed_km_per_s": 3.7, "lifetime_ps": 54, "percent_of_heat": 2.1}, {"branch": 2, "at": "q = (1/17, 0, 0)", "equivalent_wavevectors": 4, "frequency_cm-1": 11, "speed_km_per_s": 2.3, "lifetime_ps": 51, "percent_of_heat": 1.4}, {"branch": 3, "at": "q = (1/17, 0, 1/5)", "equivalent_wavevectors": 8, "frequency_cm-1": 26, "speed_km_per_s": 3.8, "lifetime_ps": 9.4, "percent_of_heat": 1.3}, {"branch": 3, "at": "q = (2/17, 0, 0)", "equivalent_wavevectors": 4, "frequency_cm-1": 40, "speed_km_per_s": 4.0, "lifetime_ps": 20, "percent_of_heat": 1.2}, {"branch": 3, "at": "q = (1/17, 1/17, 0)", "equivalent_wavevectors": 4, "frequency_cm-1": 26, "speed_km_per_s": 3.9, "lifetime_ps": 17, "percent_of_heat": 1.2}], "heat_capacity_weighted_anharmonic_linewidth_percent_of_frequency": 2.8, "cubic_forces_at_classical_thermal_displacements_percent_of_harmonic": 29, "four_phonon_percent_of_heat_carrying_phonons_scattering": 23, "tunnelling_percent_of_conductivity": 5}, "structure": {"cell": {"a": 4.162, "c": 13.491}, "sites": [["Ba", "2a", 0, 0, 0], ["Mn", "4d", 0, 0.5, 0.25], ["As", "4e", 0, 0, 0.3593]], "relaxed_in": "r²SCAN", "starting_structure": "a calculated one from the Materials Project"}, "ground_state": {"method": "r²SCAN", "program": "dft", "energy_above_hull_meV_per_atom": 0, "magnetic_order": "antiferromagnetic"}, "notes_on_the_results": {"notes": ["The conductivity would be 35% higher without four-phonon scattering, and 2% lower in the relaxation-time approximation.", "Our own correction for the longest sound waves, which phono3py's mesh samples poorly, gives 8% of the conductivity.", "Tunnelling isn't calculated again for the mean values without four-phonon scattering, with one isotope of each element and in grains, but is held at 0.09 W/(m K).", "By the fitted force constants, the lowest optical mode at Γ is 67 cm⁻¹, moving the atoms mostly perpendicular to c, with 65% of its kinetic energy on Ba, 18% on As and 17% on Mn; and the lowest mode of the waves that double the cell, at the zone-boundary point q = (0, 0, 1), is 42 cm⁻¹, moving the atoms mostly perpendicular to c, with 55% of its kinetic energy on As and 45% on Mn.", "A separate calculation of its harmonic spectrum, by frozen waves, found no imaginary mode at its own wavevectors.", "The remaining notes are on the crystal's structure and ground state.", "Without a U, the gap in r²SCAN of a compound with moments on an open d shell can be several times too narrow."]}, "run_times": {"this_property": ["Drawing of randomly displaced supercells: 1 s on 4 vCPUs (AMD EPYC).", "r²SCAN single point, 80 runs (spin-polarised): from 13 s (25 atoms, 12 k-points) to 40 s (30 atoms, 24 k-points) on 16 vCPUs (AMD EPYC), summing to 25 min.", "r²SCAN single point, 26 runs (spin-polarised): from 31 s (20 atoms, 12 k-points) to 42 s (25 atoms, 2×2×2 k-mesh) on 4 vCPUs (AMD EPYC), summing to 16 min.", "PBEsol+U single point, 5 runs (5 atoms, spin-polarised): from 6 s (75 k-points, light settings) to 14 s (512 k-points) on 4 vCPUs (AMD EPYC), summing to 45 s.", "PBEsol+U relaxation (5 atoms, 147 k-points, spin-polarised, 5 steps): 15 s on 4 vCPUs (AMD EPYC).", "PBEsol+U search for the lowest filling of the orbitals (5 atoms, 32 k-points, spin-polarised, light settings): 3 s on 4 vCPUs (AMD EPYC).", "PBEsol+U single point with band energies, 2 runs (5 atoms, 400 k-points, spin-polarised): 10 s (bands at 9 k-points) and 21 s (bands at 112 k-points) on 4 vCPUs (AMD EPYC).", "PBEsol+U DFPT permittivity and Born charges with their ground state (5 atoms, 400 k-points, 800-point k-mesh for the field's response in a reduced basis, 1,536-point k-mesh for the sum of the electric susceptibility, spin-polarised): 2.8 min on 16 vCPUs (AMD EPYC).", "phono3py and FourPhonon, phonon Boltzmann transport with three-phonon scattering and randomly sampled four-phonon processes, after a fit of force constants to given forces (5 atoms, 2,890 three-phonon q-points): 2.7 min on 16 vCPUs (Intel Xeon).", "Together these used 9.3 vCPU-hours."]}}